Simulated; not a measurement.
{"material": "amorphous SiO₂/largely crystalline HfO₂ with an oxide layer of 75% Gd and 25% Ge", "family": "dipole layers between amorphous silica and largely crystalline hafnia", "design": {"dopant": "Ge", "codopant": "Gd", "share": 75}, "added_cations_1e14_per_cm2": {"Gd": 5.44, "Ge": 1.81}, "method": "Learned potentials made this structure. NEP89 quenched the two films, and PET-MAD relaxed them, and then, with every mass set to 25 u, melted the middle of the stack at 5000 K, held it at 3200 K for 4.5 ps, cooled it to 1400 K in 9 ps and then to 100 K, and relaxed it. r²SCAN in VASP at 420 eV (PAW, Γ point, dipole correction) then relaxed it for up to 12 steps, towards 0.12 eV/Å. Atoms tagged 0 stayed where the potentials put them, and those tagged 2 moved as one body. A threshold shift is the vacuum step of a blank, which is the same stack with a layer of HfO₂, less this stack's. The learned potential is poor for open 4f shells, so it melted Y in place of Gd, and only the DFT relaxation tells the two apart. There Gd is trivalent, with its 4f electrons held in the core, so their levels are left out of the gap. Our DFT code has no PAW file of Eu, Gd or Yb with 4f in the core, so VASP calculated these cells. The undoped ones are our DFT code's.", "check_against_measurements": "This method missed its check: for six elements, differences between mean shifts were 0.32 V off, where 0.25 was allowed and predicting no change gives 0.44. That supports a large change's direction, and not its size. The other quantities are unchecked. Measured with Gd alone, in other stacks: about −0.35 V from a cap of unknown dose, though +0.11 V without the gate's silicon overlayer (Caraveo-Frescas et al., Applied Physics Letters, 2012). No measured shift was compared for Ge.", "limits": "There is no silicon channel, gate metal or fixed charge, and the layer was put at the interface by hand. The potentials have no explicit long-range electrostatics. PET-MAD's energies favour large dipoles more than r²SCAN's do, so it probably exaggerates differences between layers. The slab's free faces can set its gap. The melt's height is fixed by an assumed volume for each oxide, which the added thickness mostly repeats.", "note": "This is one small glass. Its step scatters from glass to glass by 0.6 to 1.2 V, depending on the layer, so only the mean of many is a prediction. A state's shares are of its weight inside VASP's PAW spheres, and another division would give other shares.", "zero_of_the_shifts": "The blank only adds HfO₂ to HfO₂, which should shift nothing, yet its vacuum step lies 0.26 ± 0.05 V from that of the stack with no layer, for an unknown cause. So the zero of these shifts is unsure by about that much, and those from the blank were mostly more negative than the measured ones.", "threshold_shift_of_all_cells_V": {"mean": -0.382, "standard_error": 0.074, "cells": 127, "mean_from_the_stack_with_no_layer": -0.122}, "r2SCAN": {"vacuum_step_hafnia_less_silica_eV": -0.59, "slab_gap_eV": 3.637, "highest_filled_state_shares": {"Si": 0.0, "O": 0.94, "Hf": 0.06, "Gd": 0.0, "Ge": 0.0}, "lowest_empty_state_shares": {"Si": 0.01, "O": 0.37, "Hf": 0.17, "Gd": 0.2, "Ge": 0.26}, "threshold_shift_V": -1.037, "largest_force_left_eV_per_angstrom": 0.675, "dopants": {"Gd": {"effective_coordination_number": 5.47, "oxygen_bond_angstrom": 2.318, "share_of_its_oxygens_on_Si": 0.26, "share_of_its_oxygens_on_Hf": 0.7}, "Ge": {"effective_coordination_number": 3.93, "oxygen_bond_angstrom": 1.763, "share_of_its_oxygens_on_Si": 0.14, "share_of_its_oxygens_on_Hf": 0.57}}, "Si_O_Si_bridges": 44, "oxygens_on_one_Si": 8, "O_O_bonds": 0}, "structure_from_the_learned_potentials": {"cell_angstrom": [10.5, 10.5, 29.0], "elements": "Si Si O O Si O O Si O Si Si Si O O O O Si Si O O O O Si O O O O O Si O Si O O O O O Si O Si O Si O O O O O O O O O Si O Si Si Si Si O Si O O O O O Si Si O O O O O O Si O O O O O O Hf O O O O O Hf O O Hf O Hf O O Hf O O O Hf Hf O Hf Hf O O Hf O O O O Hf Hf O Hf Hf Hf O O O O Hf O O O O O O O Hf O Hf Hf O O Hf O O O O Hf Hf Hf O Hf O O O Gd Gd O Ge Gd O O O Ge Gd O O O O Gd O O O Gd O", "tags": "100111101110010111010010101001011010100111000111111010001110000100111010112212212112222221111121121222211212222121211112221111112122212121211122111111111111111111111", "positions_angstrom": [[5.352, 2.801, 12.664], [10.06, 7.42, 6.164], [2.42, 7.739, 7.302], [3.757, 8.2, 9.646], [9.436, 9.387, 13.409], [0.454, 3.361, 9.291], [6.078, 5.73, 9.86], [6.4, 3.985, 6.71], [6.141, 10.041, 10.796], [2.624, 1.68, 11.725], [7.98, 2.443, 11.253], [7.18, 6.887, 5.857], [9.618, 8.591, 7.215], [4.218, 2.0, 11.806], [2.889, 2.609, 8.226], [0.587, 9.546, 9.721], [0.403, 3.578, 10.884], [7.355, 4.818, 9.433], [6.654, 5.325, 5.767], [0.376, 5.159, 11.179], [2.307, 5.9, 5.506], [6.117, 7.909, 5.127], [4.903, 5.184, 10.853], [0.992, 3.598, 6.7], [4.072, 4.183, 9.892], [8.722, 7.001, 5.298], [9.152, 5.859, 12.826], [6.251, 1.048, 8.274], [8.091, 9.01, 7.58], [5.734, 10.069, 13.329], [3.432, 8.661, 8.152], [2.299, 0.829, 10.393], [4.001, 6.358, 11.446], [0.709, 1.144, 8.148], [8.667, 5.546, 9.967], [4.889, 4.062, 7.28], [9.515, 6.049, 11.243], [2.571, 5.163, 7.981], [4.986, 8.916, 5.752], [1.682, 7.517, 11.019], [1.594, 0.164, 9.103], [10.005, 10.432, 14.532], [0.806, 8.001, 5.26], [0.138, 6.085, 6.924], [6.625, 2.439, 6.129], [6.731, 7.766, 12.447], [8.082, 1.179, 10.279], [0.295, 9.236, 12.44], [9.554, 2.847, 11.653], [9.632, 7.617, 10.865], [3.289, 7.759, 11.126], [2.778, 10.134, 8.145], [0.442, 8.521, 10.942], [1.266, 2.675, 8.035], [3.678, 4.028, 8.346], [6.469, 0.862, 6.649], [5.399, 4.362, 12.167], [6.673, 9.348, 12.205], [6.927, 2.249, 12.5], [7.447, 4.266, 7.909], [7.717, 10.283, 6.593], [4.834, 8.659, 7.358], [3.55, 8.438, 5.065], [6.978, 0.231, 9.572], [1.484, 5.181, 6.755], [7.299, 7.582, 7.343], [1.736, 3.04, 11.585], [7.862, 9.48, 9.068], [1.727, 7.226, 14.478], [5.354, 0.035, 5.724], [3.479, 8.833, 12.285], [2.321, 7.546, 5.687], [1.123, 5.342, 16.464], [7.492, 4.453, 20.292], [3.643, 4.489, 23.884], [6.088, 7.983, 23.932], [4.848, 1.484, 19.602], [6.408, 6.231, 22.119], [7.525, 0.983, 22.399], [9.538, 4.432, 18.46], [3.687, 6.228, 21.923], [9.133, 5.832, 15.514], [6.94, 3.004, 17.706], [8.942, 9.731, 21.922], [7.525, 4.482, 22.405], [8.896, 7.983, 23.88], [3.642, 0.984, 23.874], [2.276, 7.98, 22.401], [6.083, 0.978, 23.924], [6.02, 2.533, 15.876], [2.986, 10.219, 18.077], [7.749, 9.121, 17.586], [8.056, 9.762, 19.491], [7.64, 6.259, 17.787], [8.889, 0.985, 23.876], [4.731, 4.088, 19.637], [8.427, 4.346, 16.696], [10.19, 6.231, 23.508], [9.908, 9.804, 18.717], [2.276, 4.482, 22.406], [4.941, 9.729, 23.503], [6.407, 2.733, 22.117], [1.162, 9.732, 22.121], [3.175, 2.729, 19.718], [3.799, 5.345, 15.821], [6.087, 4.478, 23.935], [5.8, 9.392, 19.127], [8.935, 2.736, 21.923], [4.938, 6.23, 23.511], [2.273, 0.983, 22.404], [3.686, 2.739, 21.925], [8.54, 6.062, 19.588], [7.528, 7.981, 22.405], [0.969, 4.957, 18.509], [1.157, 6.23, 22.114], [7.496, 1.096, 20.19], [6.386, 8.188, 15.459], [10.482, 6.654, 19.329], [6.453, 2.823, 19.636], [8.894, 4.489, 23.881], [3.689, 9.729, 21.919], [1.156, 2.732, 22.114], [2.451, 0.932, 20.329], [2.939, 8.136, 20.23], [2.206, 4.545, 20.272], [9.116, 8.125, 14.362], [0.295, 5.794, 14.457], [7.878, 7.915, 20.235], [10.188, 9.73, 23.51], [3.856, 6.07, 19.856], [0.838, 7.979, 23.931], [0.832, 0.983, 23.933], [4.938, 2.731, 23.51], [6.582, 0.629, 15.722], [0.836, 4.479, 23.931], [1.118, 4.02, 14.205], [3.645, 7.982, 23.873], [4.068, 10.052, 19.833], [10.187, 2.732, 23.508], [2.744, 6.898, 16.357], [5.516, 6.714, 19.276], [6.137, 7.815, 17.748], [6.412, 9.73, 22.111], [8.935, 6.233, 21.923], [7.226, 3.521, 10.361], [2.245, 9.444, 13.823], [0.173, 2.045, 14.331], [1.799, 1.258, 15.776], [5.738, 9.76, 15.031], [1.155, 8.512, 18.948], [9.353, 2.878, 15.772], [1.063, 8.362, 16.812], [3.943, 10.036, 15.339], [3.199, 0.61, 16.602], [7.399, 6.555, 14.157], [4.225, 2.066, 16.761], [6.866, 4.324, 15.369], [2.007, 0.986, 13.045], [8.225, 9.919, 12.501], [9.594, 9.218, 16.466], [2.506, 6.368, 18.361], [4.892, 2.711, 14.205], [4.298, 7.908, 17.01], [2.648, 3.638, 15.878], [2.093, 3.257, 18.066]]}, "structure_after_r2SCAN": {"cell_angstrom": [10.5, 10.5, 29.0], "elements": "Si Si O O Si O O Si O Si Si Si O O O O Si Si O O O O Si O O O O O Si O Si O O O O O Si O Si O Si O O O O O O O O O Si O Si Si Si Si O Si O O O O O Si Si O O O O O O Si O O O O O O Hf O O O O O Hf O O Hf O Hf O O Hf O O O Hf Hf O Hf Hf O O Hf O O O O Hf Hf O Hf Hf Hf O O O O Hf O O O O O O O Hf O Hf Hf O O Hf O O O O Hf Hf Hf O Hf O O O Gd Gd O Ge Gd O O O Ge Gd O O O O Gd O O O Gd O", "tags": "100111101110010111010010101001011010100111000111111010001110000100111010112212212112222221111121121222211212222121211112221111112122212121211122111111111111111111111", "positions_angstrom": [[5.396, 2.934, 12.595], [10.06, 7.42, 6.164], [2.42, 7.739, 7.302], [3.729, 8.254, 9.665], [9.475, 9.567, 13.302], [0.444, 3.375, 9.275], [6.059, 5.791, 9.753], [6.4, 3.985, 6.71], [6.111, 10.167, 10.741], [2.655, 1.831, 11.681], [8.064, 2.529, 11.242], [7.18, 6.887, 5.857], [9.618, 8.591, 7.215], [4.259, 2.11, 11.761], [2.889, 2.609, 8.226], [0.637, 9.554, 9.693], [0.423, 3.664, 10.862], [7.402, 4.962, 9.375], [6.654, 5.325, 5.767], [0.258, 5.245, 11.074], [2.307, 5.9, 5.506], [6.117, 7.909, 5.127], [4.907, 5.287, 10.791], [0.992, 3.598, 6.7], [4.072, 4.243, 9.876], [8.722, 7.001, 5.298], [8.948, 5.902, 12.692], [6.251, 1.048, 8.274], [8.091, 9.01, 7.58], [5.781, 10.445, 13.239], [3.432, 8.661, 8.152], [2.291, 0.92, 10.388], [4.023, 6.444, 11.435], [0.709, 1.144, 8.148], [8.641, 5.888, 9.773], [4.889, 4.062, 7.28], [9.426, 6.176, 11.164], [2.571, 5.163, 7.981], [4.986, 8.916, 5.752], [1.708, 7.608, 11.127], [1.62, 0.196, 9.109], [9.797, 10.61, 14.502], [0.806, 8.001, 5.26], [0.138, 6.085, 6.924], [6.625, 2.439, 6.129], [6.539, 7.96, 12.462], [8.091, 1.301, 10.214], [0.358, 9.526, 12.376], [9.654, 2.84, 11.676], [9.669, 7.76, 10.98], [3.318, 7.87, 11.186], [2.778, 10.134, 8.145], [0.494, 8.634, 10.99], [1.266, 2.675, 8.035], [3.678, 4.028, 8.346], [6.469, 0.862, 6.649], [5.491, 4.471, 12.054], [6.622, 9.526, 12.171], [6.962, 2.36, 12.44], [7.447, 4.266, 7.909], [7.717, 10.283, 6.593], [4.834, 8.659, 7.358], [3.55, 8.438, 5.065], [7.009, 0.294, 9.554], [1.484, 5.181, 6.755], [7.299, 7.582, 7.343], [1.821, 3.225, 11.508], [7.884, 9.525, 9.061], [1.923, 7.416, 14.309], [5.354, 0.035, 5.724], [3.526, 8.951, 12.336], [2.321, 7.546, 5.687], [1.16, 5.863, 16.34], [7.55, 5.251, 20.124], [3.702, 5.273, 23.725], [6.148, 8.767, 23.773], [4.903, 2.209, 19.492], [6.467, 7.015, 21.961], [7.584, 1.767, 22.24], [9.573, 5.141, 18.339], [3.747, 7.012, 21.764], [9.16, 6.184, 15.515], [6.933, 3.635, 17.628], [9.001, 10.515, 21.764], [7.585, 5.266, 22.247], [8.955, 8.767, 23.721], [3.701, 1.768, 23.716], [2.336, 8.764, 22.242], [6.143, 1.763, 23.766], [5.916, 3.131, 15.833], [3.047, 10.737, 17.96], [7.649, 10.085, 17.484], [8.14, 10.52, 19.339], [7.969, 7.407, 17.619], [8.949, 1.769, 23.717], [4.787, 4.817, 19.516], [8.557, 4.635, 16.638], [10.249, 7.015, 23.35], [9.918, 10.239, 18.508], [2.336, 5.266, 22.247], [5.001, 10.513, 23.344], [6.466, 3.517, 21.958], [1.221, 10.516, 21.962], [3.249, 3.465, 19.601], [3.898, 5.544, 15.86], [6.146, 5.262, 23.776], [5.752, 10.039, 19.049], [8.995, 3.52, 21.764], [4.998, 7.014, 23.352], [2.333, 1.767, 22.245], [3.746, 3.523, 21.766], [8.619, 6.872, 19.456], [7.588, 8.765, 22.246], [1.016, 5.633, 18.409], [1.217, 7.014, 21.955], [7.567, 1.856, 20.056], [6.808, 8.88, 15.382], [10.567, 7.333, 19.156], [6.497, 3.57, 19.574], [8.953, 5.273, 23.722], [3.749, 10.513, 21.76], [1.216, 3.516, 21.955], [2.495, 1.69, 20.178], [2.998, 8.838, 20.081], [2.279, 5.307, 20.134], [9.379, 8.144, 14.061], [0.293, 6.212, 14.394], [7.893, 8.69, 20.1], [10.248, 10.514, 23.351], [3.927, 6.802, 19.706], [0.898, 8.763, 23.772], [0.892, 1.767, 23.774], [4.998, 3.516, 23.351], [6.621, 1.322, 15.569], [0.896, 5.263, 23.772], [0.94, 4.374, 14.097], [3.705, 8.766, 23.715], [4.099, 10.796, 19.727], [10.247, 3.516, 23.349], [2.934, 7.218, 16.161], [5.602, 7.325, 19.033], [6.203, 8.582, 17.646], [6.472, 10.514, 21.953], [8.995, 7.017, 21.764], [7.501, 3.755, 10.417], [2.285, 9.704, 13.901], [0.091, 2.267, 14.228], [1.79, 1.653, 15.674], [5.912, 10.356, 14.948], [1.31, 9.2, 18.588], [9.486, 3.156, 15.88], [1.208, 8.848, 16.425], [4.085, 10.582, 15.249], [3.251, 1.096, 16.466], [7.368, 6.75, 14.11], [4.163, 2.592, 16.726], [6.987, 4.734, 15.241], [2.014, 1.213, 13.023], [8.221, 9.983, 12.386], [9.322, 9.071, 16.362], [2.593, 7.016, 18.183], [4.91, 3.026, 14.119], [4.5, 8.331, 16.599], [2.448, 3.992, 15.781], [2.064, 3.902, 18.019]]}, "run_times": ["melt and quench of 2 cells with the learned potential PET-MAD, 64 runs (165 atoms): 3,140 to 6,475 s each on 4 vCPUs (AMD EPYC, Intel Xeon).", "r²SCAN relaxation in VASP, 128 runs (165 atoms): 1,196 to 7,557 s each on 16 vCPUs (AMD EPYC, Intel Xeon).", "HSE06 single point in VASP, 4 runs (165 atoms): 1,632 to 2,377 s each on 16 vCPUs (AMD EPYC)."]}